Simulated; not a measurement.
{"formula": "MgMnAlS4", "space_group": "Imma", "property": "plasma frequency and Fermi velocity", "method": {"name": "r²SCAN", "program": "The DFT code and BoltzTraP2 26.3.1", "known_error": "In our tests on 28 metals, its plasma frequencies missed the measured ones by 13% in the median and were mostly too high, most of all in the magnets Fe and FeSn, at 1.7 and 2.6 times the measured."}, "notes": ["BoltzTraP2 interpolated the bands from 125 irreducible k-points. The sums over the Fermi surface are at 300 K, without spin–orbit coupling. The plasma frequency is Drude's, unscreened. All electrons are taken to have one mean free path λ, which isn't calculated. Correlations that make electrons heavier are left out.", "These are the figures of the magnetic order that is given, and can change much with that order.", "The remaining notes are on the crystal's structure and ground state.", "Without a U, r²SCAN can turn an insulating sulfide or selenide with moments into a metal, as r²SCAN did GaV₄S₈ in our tests, though most such metals had no gap in HSE06 either.", "r²SCAN can give a metal moments that are too large, or that the real one lacks, and can choose the wrong order."], "values": {"plasma_frequency_eV": 1.54, "rms_fermi_velocity_1e5_m_per_s": 2.81, "resistivity_times_mean_free_path_1e-16_ohm_m2": 62.7, "lowest_plasma_frequency_eV": 1.31, "highest_plasma_frequency_eV": 1.8, "resistivity_times_mean_free_path_along_best_axis_1e-16_ohm_m2": 50.6, "resistivity_times_mean_free_path_along_worst_axis_1e-16_ohm_m2": 77.8, "spin_polarisation_of_current_percent": 100}, "structure": {"cell": {"a": 7.294, "b": 7.341, "c": 10.008}, "sites": [["Mg", "4e", 0, 0.25, 0.6261], ["Mn", "4a", 0, 0, 0], ["Al", "4c", 0.25, 0.25, 0.25], ["S", "8h", 0, 0.0277, 0.241], ["S", "8i", 0.2292, 0.25, 0.0119]], "relaxed_in": "r²SCAN", "starting_structure": "a calculated one from the Materials Project"}, "ground_state": {"method": "r²SCAN", "program": "dft", "energy_above_hull_meV_per_atom": 42, "magnetic_order": "ferromagnetic"}, "notes_on_the_results": {"notes": ["The plasma frequency is 1.80 eV along b, 1.45 along a and 1.31 along c, with a root mean square of 1.54.", "The resistivity times λ is 50.6 × 10⁻¹⁶ Ω m² along b, 65.6 along a and 77.8 along c, with a harmonic mean of 62.7.", "The mean plasma frequency is 1.54 eV for the majority spin and 0.00 eV for the minority spin, which add in squares. In these sums the two spins have 0.22 and 0.00 states per eV and atom. With one relaxation time, the current's spin polarisation is 100%, in favour of the majority spin."]}, "run_times": {"this_property": ["r²SCAN single point with band energies, 3 runs (14 atoms, 384 k-points, spin-polarised): from 21 s (bands at 125 k-points) to 44 s (bands at 320 k-points) on 16 vCPUs (AMD EPYC), summing to 98 s.", "BoltzTraP2, band interpolation and Boltzmann transport, 2 runs (14 atoms, 4 bands): 2 s (58 irreducible k-points) and 3 s (125 irreducible k-points) on 4 vCPUs (AMD EPYC).", "Together these used 26 vCPU-minutes."]}}